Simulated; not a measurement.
{"formula": "Tl3In3VBr8", "space_group": "R-3m", "property": "relaxed structure and formation energy", "method": {"name": "r²SCAN+U+rVV10 (U = 1 eV on V)", "program": "our DFT code", "known_error": "On oxides and halides with a U in our tests, it missed measured formation enthalpies by 0.03 eV per atom and volumes by 2% on average. Its competing phases and elements may have used any of our builds. Put on one zero, their energies agreed within 0.13 meV per atom in nine of ten, but about one magnetic run in fifty ended in another state."}, "notes": ["A learned potential took the relaxation's first steps, and DFT finished it. No distortion of lower symmetry was looked for, except any that an order of spins or orbitals brings, so the crystal may be unstable against one.", "The values with spin–orbit coupling rest on a further run, with no atom moved and the spins started along c. All the others leave it out. In our tests on six compounds, our DFT code and VASP differed by 0.01 eV per atom on average in the coupling's effect on the formation energy.", "The hull is built from a list of measured and predicted phases of these elements, in the same method. Most of those were relaxed by a learned potential and then loosely by DFT, which in a few left the potential's cell as it was.", "The energies of the metals with a U, and of O₂, F₂ and Cl₂, each have a shift that is fitted to measured formation enthalpies.", "A label such as Br1 counts that element's sites, in the structure's order.", "The formation energy is relative to hcp Tl, fcc In, V's fitted energy and solid Br₂.", "Our list of phases has no other structure of this formula, so none was compared.", "Its gap is called direct or indirect in the zone of the magnetic cell, which is twice as large as the crystal's primitive cell and folds its bands.", "In our tests on five chlorides and bromides, the gap in r²SCAN with a U was up to 1.5 eV too narrow.", "With spin–orbit coupling a gap in r²SCAN+U+rVV10 is usually too narrow, so it needn't be nearer the real one than the gap without.", "r²SCAN+U+rVV10 can choose the wrong magnetic order, or give one to a crystal that really has none."], "caution": "Some of these results are doubtful; see the notes after them.", "values": {"formation_energy_eV_per_atom": -0.845, "energy_above_hull_meV_per_atom": 78, "band_gap_eV": 1.6, "gap_is_direct": true, "least_direct_gap_eV": 1.6, "density_g_per_cm3": 4.99, "volume_Å3_per_atom": 36.57, "magnetic_order": "antiferromagnetic", "kind_of_order_is_decided_in_this_method": false, "net_moment_μB_per_formula_unit": 0.0, "formation_energy_with_spin_orbit_eV_per_atom": -0.807, "band_gap_with_spin_orbit_eV": 1.48, "dimensions_of_bonding": 3, "is_polar": false, "nearest_neighbours_Å": {"V–Br": 2.7, "In–Br": 3.24, "Tl–Br": 3.26}, "neighbours": {"Tl": "6 Br (2 at 3.26 and 4 at 3.30 Å) [TlBr₆ octahedron, angles 71 to 109°]", "In": "6 Br (2 at 3.24 and 4 at 3.29 Å) [InBr₆ octahedron, angles 71 to 109°]", "V": "6 Br at 2.70 Å [VBr₆ octahedron]", "Br1": "3 In at 3.24 Å and 3 Tl at 3.26 Å", "Br2": "1 V at 2.70 Å, 2 In at 3.29 Å and 2 Tl at 3.30 Å"}, "lowest_mixture_of_other_formulas": [{"formula": "InBr", "space_group": "Cmcm", "share_of_atoms": 0.4, "formation_energy_eV_per_atom": -0.741, "structure_is_from": "the Materials Project"}, {"formula": "TlVBr3", "space_group": "Pnma", "share_of_atoms": 0.333, "formation_energy_eV_per_atom": -1.117, "structure_is_by_analogy": true}, {"formula": "TlBr", "space_group": "Pm-3m", "share_of_atoms": 0.267, "formation_energy_eV_per_atom": -0.954, "structure_is_from": "the Materials Project"}], "energy_above_that_mixture_meV_per_atom": 78}, "structure": {"cell": {"a": 9.18, "c": 22.548}, "sites": [["Tl", "9d", 0.5, 0, 0.5], ["In", "9e", 0.5, 0, 0], ["V", "3a", 0, 0, 0], ["Br", "6c", 0, 0, 0.2509], ["Br", "18h", 0.1389, 0.8611, 0.0688]], "relaxed_in": "r²SCAN+U+rVV10 (U = 1 eV on V)", "before_relaxation": {"source": "a calculated one from the Alexandria database", "space_group": "R-3m", "cell": {"a": 9.326, "c": 22.959}, "sites": [["Tl", "9d", 0.5, 0, 0.5], ["In", "9e", 0.5, 0, 0], ["V", "3a", 0, 0, 0], ["Br", "6c", 0, 0, 0.2511], ["Br", "18h", 0.1364, 0.8636, 0.0674]]}}, "notes_on_the_results": {"notes": ["Through its 6 Br, Tl shares edges with 4 Tl, 4 In and 2 V, and corners with 6 In. Through its 6 Br, In shares edges with 4 Tl, 4 In and 2 V, and corners with 6 Tl. Through its 6 Br, V shares edges with 6 Tl and 6 In.", "The magnetic order is undecided, since the lowest states are too close to rank with confidence. The spins lie 9.2 Å or more apart and hardly couple, so they would be paramagnetic at all but the lowest temperatures.", "The gap depends on the order: in r²SCAN+U+rVV10 and on the same k-points, another state, with a net moment of 3.0 μB per formula unit, has a gap that is 0.18 eV narrower.", "Occupations of the d shells' natural orbitals, out of 1 for each spin, with U = 1 eV on V: V, majority 0.99 × 3, 0.15 × 2 and minority 0.12 × 2, 0.03 × 3.", "Its band edges weren't searched for again with spin–orbit coupling, so its gap with that may be too wide."]}, "run_times": {"relaxation_and_ground_state": ["The learned potential PET-OMat, first guess at the structure, which DFT may not use (15 atoms): 9 s on 4 vCPUs (Intel Xeon).", "Our DFT code, r²SCAN+U+rVV10 single point, 3 runs (15 atoms, spin-polarised): from 15 s (16 k-points, light settings) to 24 s (16 k-points) on 4 vCPUs (Intel Xeon), summing to 61 s.", "Our DFT code, r²SCAN+U+rVV10 single point, 3 runs (30 atoms, spin-polarised, light settings): from 12 s (8 k-points) to 14 s (16 k-points) on 16 vCPUs (Intel Xeon), summing to 38 s.", "Our DFT code, r²SCAN+U+rVV10 relaxation, 3 runs (spin-polarised): from 18 s (15 atoms, 16 k-points, 5 steps) to 65 s (30 atoms, 32 k-points, 3 steps) on 16 vCPUs (Intel Xeon), summing to 1.7 min.", "Our DFT code, r²SCAN+U+rVV10 single point (15 atoms, 16 k-points, light settings): 47 s on 4 vCPUs (Intel Xeon).", "Our DFT code, r²SCAN+U+rVV10 single point with band energies, 3 runs (30 atoms, spin-polarised): from 27 s (9 k-points, bands at 10 k-points) to 2.0 min (32 k-points, bands at 42 k-points) on 16 vCPUs (Intel Xeon), summing to 3.4 min.", "Our DFT code, r²SCAN+U+rVV10+SOC single point with band energies (30 atoms, 9 k-points, bands at 10 k-points): 63 s on 16 vCPUs (AMD EPYC).", "Together these used 1.9 vCPU-hours."]}}